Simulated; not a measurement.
{"formula": "C7H3Cl2NO", "space_group": "P-1", "property": "Bader charges", "method": {"name": "r²SCAN+rVV10, with Bader's analysis of the density", "program": "our DFT code", "known_error": "In our tests on over 100 crystals, our DFT code's and VASP's mean charges of an element differed by 0.01 e in the median, and by about 0.3 e at most, in perchlorates, where our DFT code's match a calculation with all the electrons."}, "notes": ["Sites are numbered by element in the order of the structure's list, and are given only where an element's atoms differ by 0.05 e or more.", "A Bader charge is not an oxidation state: in a salt it's usually smaller, and in an alloy it also counts how the atoms share the space.", "Our own script averages the atoms' charges, and gives any maximum of the density on a bond between two like atoms of a non-metal or metalloid to those atoms.", "The remaining notes are on the crystal's structure and ground state.", "In a crystal of molecules, the gap in r²SCAN+rVV10 was typically 35 to 45% narrower than by G₀W₀ in our tests."], "values": {"mean_charges_e": {"C": 0.29, "H": 0.29, "O": -1.21, "N": -1.31, "Cl": -0.2}, "charges_of_unlike_sites_e": {"C1": 0.05, "C2": 0.08, "C3": 0.95, "C4": 0.12, "C5": 0.05, "C6": 0.08, "C7": 0.95, "C8": 0.12, "C9": 0.72, "C10": 0.71, "C11": 0.05, "C12": 0.09, "C13": 0.04, "C14": 0.1, "H1": 0.12, "H2": 0.11, "H3": 0.65, "H4": 0.65, "H5": 0.11, "H6": 0.1}, "mean_basin_volumes_Å3": {"C": 9.6, "H": 4.4, "O": 16.1, "N": 21.6, "Cl": 28.7}}, "structure": {"cell": {"a": 7.139, "b": 8.918, "c": 12.017, "alpha": 78.49, "beta": 75, "gamma": 73.76}, "sites": [["C", "2i", 0.1144, 0.2554, 0.143], ["C", "2i", 0.1445, 0.4057, 0.1215], ["C", "2i", 0.1758, 0.0005, 0.0773], ["C", "2i", 0.1997, 0.1566, 0.0569], ["C", "2i", 0.235, 0.1707, 0.435], ["C", "2i", 0.2428, 0.0112, 0.4577], ["C", "2i", 0.2484, 0.4092, 0.4997], ["C", "2i", 0.2498, 0.2468, 0.5222], ["C", "2i", 0.2524, 0.465, 0.0142], ["C", "2i", 0.2636, 0.9233, 0.5667], ["C", "2i", 0.2745, 0.1623, 0.631], ["C", "2i", 0.2828, 0.0031, 0.6516], ["C", "2i", 0.3101, 0.2111, 0.9494], ["C", "2i", 0.3325, 0.3635, 0.9285], ["H", "2i", 0.0236, 0.2165, 0.225], ["H", "2i", 0.2218, 0.2351, 0.3499], ["H", "2i", 0.2173, 0.6761, 0.0508], ["H", "2i", 0.2572, 0.7193, 0.5316], ["H", "2i", 0.2909, 0.2207, 0.6974], ["H", "2i", 0.3763, 0.1345, 0.8829], ["O", "2i", 0.2672, 0.7713, 0.5945], ["O", "2i", 0.2815, 0.609, 0.9886], ["N", "2i", 0.16, 0.872, 0.0932], ["N", "2i", 0.2485, 0.5413, 0.4834], ["Cl", "2i", 0.0477, 0.5265, 0.229], ["Cl", "2i", 0.2351, 0.9128, 0.3496], ["Cl", "2i", 0.324, 0.8938, 0.7822], ["Cl", "2i", 0.4597, 0.4339, 0.7948]], "relaxed_in": "r²SCAN+rVV10", "starting_structure": "a measured one from the Crystallography Open Database"}, "ground_state": {"method": "r²SCAN+rVV10", "program": "our DFT code", "energy_above_hull_meV_per_atom": 298, "magnetic_order": "none"}, "notes_on_the_results": {"notes": ["The remaining notes are on the crystal's structure and ground state.", "Its volume ends 5% smaller than in the measured structure from which it began. The calculation leaves out thermal and zero-point expansion."]}, "run_times": {"this_property": ["Our DFT code, r²SCAN+rVV10 single point with Bader charges (56 atoms, 72 k-points): 43 s on 16 vCPUs (AMD EPYC)."]}}